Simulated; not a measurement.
{"material": "amorphous SiO₂/largely crystalline HfO₂ with an oxide layer of 50% Eu and 50% Zr", "family": "dipole layers between amorphous silica and largely crystalline hafnia", "design": {"dopant": "Zr", "codopant": "Eu", "share": 50}, "added_cations_1e14_per_cm2": {"Eu": 3.63, "Zr": 3.63}, "method": "Learned potentials made this structure. NEP89 quenched the two films, and PET-MAD relaxed them, and then, with every mass set to 25 u, melted the middle of the stack at 5000 K, held it at 3200 K for 4.5 ps, cooled it to 1400 K in 9 ps and then to 100 K, and relaxed it. r²SCAN in VASP at 420 eV (PAW, Γ point, dipole correction) then relaxed it for up to 12 steps, towards 0.12 eV/Å. Atoms tagged 0 stayed where the potentials put them, and those tagged 2 moved as one body. A threshold shift is the vacuum step of a blank, which is the same stack with a layer of HfO₂, less this stack's. The learned potential is poor for open 4f shells, so it melted Y in place of Eu, and only the DFT relaxation tells the two apart. There Eu is trivalent, with its 4f electrons held in the core, so their levels are left out of the gap. Our DFT code has no PAW file of Eu, Gd or Yb with 4f in the core, so VASP calculated these cells. The undoped ones are our DFT code's.", "check_against_measurements": "This method missed its check: for six elements, differences between mean shifts were 0.32 V off, where 0.25 was allowed and predicting no change gives 0.44. That supports a large change's direction, and not its size. The other quantities are unchecked. No measured shift was compared for Eu. No measured shift was compared for Zr.", "limits": "There is no silicon channel, gate metal or fixed charge, and the layer was put at the interface by hand. The potentials have no explicit long-range electrostatics. PET-MAD's energies favour large dipoles more than r²SCAN's do, so it probably exaggerates differences between layers. The slab's free faces can set its gap. The melt's height is fixed by an assumed volume for each oxide, which the added thickness mostly repeats.", "note": "This is one small glass. Its step scatters from glass to glass by 0.6 to 1.2 V, depending on the layer, so only the mean of many is a prediction. A state's shares are of its weight inside VASP's PAW spheres, and another division would give other shares.", "zero_of_the_shifts": "The blank only adds HfO₂ to HfO₂, which should shift nothing, yet its vacuum step lies 0.26 ± 0.05 V from that of the stack with no layer, for an unknown cause. So the zero of these shifts is unsure by about that much, and those from the blank were mostly more negative than the measured ones.", "threshold_shift_of_all_cells_V": {"mean": -0.274, "standard_error": 0.07, "cells": 127, "mean_from_the_stack_with_no_layer": -0.013}, "r2SCAN": {"vacuum_step_hafnia_less_silica_eV": -0.406, "slab_gap_eV": 3.812, "highest_filled_state_shares": {"O": 0.89, "Si": 0.0, "Hf": 0.11, "Zr": 0.0, "Eu": 0.0}, "lowest_empty_state_shares": {"O": 0.12, "Si": 0.01, "Hf": 0.21, "Zr": 0.6, "Eu": 0.06}, "threshold_shift_V": -0.142, "largest_force_left_eV_per_angstrom": 0.121, "dopants": {"Eu": {"effective_coordination_number": 5.04, "oxygen_bond_angstrom": 2.309, "share_of_its_oxygens_on_Si": 0.37, "share_of_its_oxygens_on_Hf": 0.79}, "Zr": {"effective_coordination_number": 5.18, "oxygen_bond_angstrom": 2.075, "share_of_its_oxygens_on_Si": 0.14, "share_of_its_oxygens_on_Hf": 0.9}}, "Si_O_Si_bridges": 42, "oxygens_on_one_Si": 12, "O_O_bonds": 0}, "structure_from_the_learned_potentials": {"cell_angstrom": [10.5, 10.5, 29.0], "elements": "O O Si Si O O O O O Si O O O Si Si Si O O Si O Si O O Si O Si O Si O O O O O O O Si Si O Si O Si Si Si O O O Si Si O Si O O O O Si O O Si O O O O O O Si O O O O O Si O Hf O O O O Hf Hf Hf O O O O O Hf O Hf O Hf O O O O Hf Hf O O Hf O O O Hf Hf Hf O O O O Hf O O Hf O O Hf Hf O O O O O O O O Hf O Hf O O O O Hf O O O Hf Hf O Hf O O Hf O O O Zr O Eu Zr O O Zr Eu O O O O Zr O Eu Eu O O O O", "tags": "0101110001010011111010110011101101100000001000010100000110111011010100112212122211112121211122221212111212221122211211221221111211121221222112121111111111111111111111", "positions_angstrom": [[4.548, 9.423, 6.152], [9.676, 3.512, 9.346], [1.286, 8.733, 8.761], [9.268, 2.763, 10.744], [3.218, 9.586, 12.61], [2.226, 1.225, 10.499], [8.358, 1.677, 8.322], [8.595, 7.397, 7.616], [8.01, 4.345, 7.428], [4.716, 6.584, 10.1], [7.079, 8.586, 5.663], [9.605, 3.472, 12.182], [4.397, 6.359, 8.539], [4.321, 5.8, 7.043], [4.506, 6.297, 14.421], [4.353, 8.511, 12.264], [7.631, 2.773, 10.734], [8.821, 8.85, 9.754], [7.704, 6.341, 11.096], [0.946, 1.65, 8.304], [9.345, 7.49, 9.064], [2.76, 8.645, 8.074], [6.173, 1.028, 9.71], [6.178, 2.112, 10.979], [8.089, 6.135, 5.436], [7.242, 4.876, 6.083], [5.808, 9.164, 12.582], [2.353, 2.107, 9.137], [4.122, 7.146, 13.113], [6.336, 0.711, 5.18], [4.279, 8.04, 10.686], [3.92, 5.46, 10.941], [6.229, 2.314, 7.22], [4.521, 0.448, 14.687], [2.649, 3.666, 12.429], [0.662, 1.818, 6.694], [0.393, 9.435, 6.087], [3.767, 2.085, 8.154], [6.037, 2.273, 5.622], [2.039, 2.406, 6.118], [8.977, 3.139, 7.891], [6.831, 1.205, 8.22], [8.483, 4.24, 13.145], [0.237, 0.528, 5.788], [6.647, 10.227, 7.599], [4.456, 2.57, 5.481], [3.451, 2.866, 6.737], [0.889, 0.414, 11.014], [1.895, 8.942, 5.645], [3.479, 3.929, 11.054], [9.952, 2.892, 6.609], [6.951, 3.549, 5.111], [3.434, 4.455, 7.019], [9.718, 8.455, 5.493], [8.378, 7.651, 6.028], [4.863, 3.04, 10.964], [9.964, 1.248, 10.758], [3.227, 8.516, 6.5], [6.278, 1.192, 12.267], [2.497, 3.593, 9.79], [1.268, 4.65, 14.704], [3.613, 6.975, 6.172], [6.122, 6.213, 14.572], [6.309, 6.49, 10.292], [6.135, 9.835, 6.102], [8.872, 6.226, 9.99], [0.512, 7.299, 8.938], [0.876, 0.312, 12.663], [0.296, 9.447, 7.7], [5.799, 5.492, 6.477], [2.567, 3.938, 14.046], [1.103, 9.532, 10.181], [1.596, 0.084, 22.36], [5.431, 8.838, 21.88], [7.014, 0.059, 20.366], [0.228, 0.088, 23.832], [3.908, 8.351, 19.512], [9.433, 1.834, 23.46], [1.596, 7.084, 22.358], [9.433, 8.832, 23.462], [0.128, 9.164, 18.634], [8.934, 3.884, 16.587], [7.874, 1.462, 18.423], [5.869, 8.005, 17.696], [5.476, 7.087, 23.838], [10.285, 5.318, 15.946], [8.288, 0.084, 23.888], [7.139, 9.768, 17.014], [2.708, 1.834, 22.076], [7.837, 6.745, 18.436], [7.141, 1.086, 15.774], [5.725, 0.041, 18.139], [0.229, 7.087, 23.833], [8.288, 3.584, 23.887], [4.181, 8.833, 23.464], [6.845, 7.084, 22.365], [0.53, 6.842, 16.917], [0.181, 5.34, 21.875], [0.486, 8.794, 16.682], [7.956, 1.834, 22.076], [1.503, 0.248, 20.225], [1.473, 10.164, 15.356], [1.313, 2.442, 16.644], [1.596, 3.584, 22.359], [5.759, 9.035, 19.656], [8.288, 7.083, 23.889], [5.477, 0.086, 23.837], [7.957, 5.335, 22.075], [7.989, 8.826, 18.652], [2.834, 1.86, 19.691], [7.959, 8.833, 22.076], [5.477, 3.586, 23.839], [4.18, 5.334, 23.465], [1.489, 7.009, 20.154], [9.417, 5.749, 19.122], [4.181, 1.833, 23.465], [6.356, 0.245, 14.077], [6.513, 6.99, 20.114], [0.182, 8.838, 21.876], [5.43, 5.339, 21.881], [0.987, 4.272, 17.426], [0.228, 3.585, 23.831], [3.036, 3.585, 23.887], [7.958, 7.627, 12.052], [3.752, 5.735, 18.668], [8.802, 1.89, 16.685], [6.742, 3.547, 20.248], [6.846, 0.083, 22.365], [9.222, 10.174, 16.47], [2.669, 1.668, 17.747], [10.296, 1.797, 15.234], [3.036, 0.084, 23.887], [3.959, 7.367, 17.609], [0.181, 1.839, 21.874], [2.71, 8.834, 22.072], [10.448, 1.639, 17.918], [9.432, 5.334, 23.461], [6.844, 3.584, 22.365], [5.43, 1.839, 21.881], [5.341, 4.982, 19.697], [9.103, 5.407, 14.164], [3.035, 7.084, 23.886], [1.944, 8.878, 19.57], [2.708, 5.334, 22.074], [4.278, 0.53, 20.022], [2.376, 8.681, 17.572], [0.794, 5.26, 19.366], [7.575, 5.079, 12.079], [8.015, 7.556, 14.255], [5.987, 1.694, 19.601], [3.806, 6.943, 15.704], [6.474, 5.211, 18.017], [2.726, 0.406, 14.017], [9.484, 0.296, 19.499], [1.587, 3.564, 20.182], [4.404, 3.147, 19.444], [7.562, 3.352, 14.109], [10.029, 8.471, 14.768], [10.012, 10.457, 14.304], [3.962, 4.737, 14.369], [7.568, 9.666, 11.218], [7.023, 4.709, 15.846], [8.345, 10.21, 13.237], [6.723, 9.055, 15.199], [2.51, 2.437, 14.742], [8.317, 6.524, 16.424]]}, "structure_after_r2SCAN": {"cell_angstrom": [10.5, 10.5, 29.0], "elements": "O O Si Si O O O O O Si O O O Si Si Si O O Si O Si O O Si O Si O Si O O O O O O O Si Si O Si O Si Si Si O O O Si Si O Si O O O O Si O O Si O O O O O O Si O O O O O Si O Hf O O O O Hf Hf Hf O O O O O Hf O Hf O Hf O O O O Hf Hf O O Hf O O O Hf Hf Hf O O O O Hf O O Hf O O Hf Hf O O O O O O O O Hf O Hf O O O O Hf O O O Hf Hf O Hf O O Hf O O O Zr O Eu Zr O O Zr Eu O O O O Zr O Eu Eu O O O O", "tags": "0101110001010011111010110011101101100000001000010100000110111011010100112212122211112121211122221212111212221122211211221221111211121221222112121111111111111111111111", "positions_angstrom": [[4.548, 9.423, 6.152], [9.697, 3.479, 9.332], [1.286, 8.733, 8.761], [9.382, 2.665, 10.717], [3.399, 9.495, 12.523], [2.33, 1.162, 10.447], [8.358, 1.677, 8.322], [8.595, 7.397, 7.616], [8.01, 4.345, 7.428], [4.798, 6.478, 10.092], [7.079, 8.586, 5.663], [9.847, 3.379, 12.102], [4.397, 6.359, 8.539], [4.321, 5.8, 7.043], [4.747, 6.141, 14.335], [4.575, 8.44, 12.264], [7.748, 2.617, 10.828], [8.915, 8.833, 9.712], [7.76, 6.196, 11.029], [0.946, 1.65, 8.304], [9.371, 7.454, 9.043], [2.76, 8.645, 8.074], [6.186, 1.049, 9.714], [6.222, 2.093, 11.028], [8.089, 6.135, 5.436], [7.242, 4.876, 6.083], [5.987, 9.126, 12.65], [2.367, 2.088, 9.124], [4.328, 7.067, 13.088], [6.336, 0.711, 5.18], [4.624, 7.986, 10.676], [3.854, 5.465, 10.924], [6.229, 2.314, 7.22], [4.762, 0.222, 14.733], [2.726, 3.549, 12.392], [0.662, 1.818, 6.694], [0.393, 9.435, 6.087], [3.767, 2.085, 8.154], [6.037, 2.273, 5.622], [2.039, 2.406, 6.118], [8.977, 3.139, 7.891], [6.831, 1.205, 8.22], [8.751, 4.099, 13.102], [0.237, 0.528, 5.788], [6.647, 10.227, 7.599], [4.456, 2.57, 5.481], [3.451, 2.866, 6.737], [1.012, 0.365, 11.014], [1.895, 8.942, 5.645], [3.52, 3.904, 11.024], [9.952, 2.892, 6.609], [6.951, 3.549, 5.111], [3.434, 4.455, 7.019], [9.718, 8.455, 5.493], [8.378, 7.651, 6.028], [4.958, 3.094, 10.927], [10.083, 1.164, 10.71], [3.227, 8.516, 6.5], [6.214, 1.17, 12.318], [2.506, 3.564, 9.786], [1.508, 4.414, 14.766], [3.613, 6.975, 6.172], [6.359, 6.025, 14.452], [6.346, 6.07, 10.25], [6.135, 9.835, 6.102], [8.913, 6.157, 9.907], [0.512, 7.299, 8.938], [1.068, 0.265, 12.64], [0.296, 9.447, 7.7], [5.799, 5.492, 6.477], [2.78, 3.778, 14.007], [1.173, 9.476, 10.198], [2.068, -0.208, 22.241], [5.902, 8.547, 21.762], [7.415, -0.239, 20.27], [0.699, -0.204, 23.714], [4.244, 8.146, 19.398], [9.905, 1.542, 23.342], [2.067, 6.792, 22.24], [9.905, 8.541, 23.344], [0.48, 9.006, 18.541], [9.165, 3.676, 16.55], [8.233, 1.217, 18.385], [6.205, 7.754, 17.621], [5.948, 6.795, 23.72], [10.496, 5.126, 15.953], [8.759, -0.208, 23.77], [7.505, 9.561, 16.957], [3.18, 1.542, 21.958], [8.161, 6.52, 18.341], [7.443, 0.965, 15.762], [6.092, -0.199, 18.059], [0.7, 6.795, 23.715], [8.759, 3.293, 23.769], [4.652, 8.541, 23.345], [7.316, 6.793, 22.246], [0.74, 6.733, 16.697], [0.652, 5.048, 21.757], [0.797, 8.656, 16.586], [8.428, 1.543, 21.958], [1.965, -0.018, 20.122], [1.731, 10.02, 15.298], [1.62, 2.338, 16.596], [2.067, 3.293, 22.241], [6.106, 8.785, 19.564], [8.759, 6.792, 23.771], [5.948, -0.206, 23.719], [8.428, 5.044, 21.957], [8.342, 8.568, 18.522], [3.251, 1.604, 19.573], [8.43, 8.542, 21.958], [5.948, 3.294, 23.72], [4.652, 5.042, 23.346], [1.881, 6.721, 20.054], [9.755, 5.555, 19.014], [4.652, 1.541, 23.347], [6.595, 0.163, 14.091], [6.901, 6.739, 20.034], [0.653, 8.547, 21.758], [5.902, 5.047, 21.763], [1.244, 4.132, 17.435], [0.699, 3.294, 23.713], [3.507, 3.293, 23.769], [7.911, 7.551, 11.896], [4.182, 5.49, 18.611], [9.134, 1.7, 16.676], [7.162, 3.284, 20.166], [7.317, -0.208, 22.247], [9.547, 10.03, 16.392], [3.011, 1.547, 17.634], [10.609, 1.671, 15.215], [3.507, -0.208, 23.769], [4.302, 7.126, 17.566], [0.652, 1.547, 21.756], [3.181, 8.543, 21.954], [10.794, 1.505, 17.881], [9.904, 5.042, 23.343], [7.316, 3.293, 22.246], [5.901, 1.548, 21.762], [5.74, 4.708, 19.631], [9.409, 5.207, 14.13], [3.506, 6.792, 23.768], [2.263, 8.6, 19.456], [3.18, 5.043, 21.956], [4.684, 0.275, 19.927], [2.676, 8.395, 17.476], [1.09, 4.974, 19.412], [7.841, 5.001, 12.091], [8.261, 7.369, 14.131], [6.384, 1.427, 19.531], [4.102, 6.719, 15.67], [6.836, 4.962, 17.98], [3.0, 0.272, 14.0], [9.903, 0.165, 19.555], [2.014, 3.26, 20.111], [4.82, 2.883, 19.35], [7.819, 3.154, 13.994], [10.27, 8.39, 14.631], [10.224, 10.35, 14.245], [4.18, 4.596, 14.223], [7.632, 9.694, 11.151], [7.194, 4.451, 15.784], [8.534, 10.214, 13.15], [7.045, 8.94, 15.134], [2.838, 2.285, 14.699], [8.561, 6.291, 16.336]]}, "run_times": ["melt and quench of 2 cells with the learned potential PET-MAD, 64 runs (166 atoms): 3,130 to 5,239 s each on 4 vCPUs (AMD EPYC, Intel Xeon).", "r²SCAN relaxation in VASP, 128 runs (166 atoms): 823 to 12,157 s each on 16 vCPUs (AMD EPYC, Intel Xeon).", "HSE06 single point in VASP, 4 runs (166 atoms): 1,653 to 2,322 s each on 16 vCPUs (AMD EPYC, Intel Xeon)."]}